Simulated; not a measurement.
{"material": "amorphous Ga₈₃Zn₉Sn₈ oxide", "family": "amorphous oxide semiconductors", "design": {"base": "Ga", "second": "Zn", "second_percent": 9, "third": "Sn", "third_percent": 8, "fourth": null, "fourth_percent": 0}, "nominal_atomic_percent": {"Ga": 33.27, "O": 59.92, "Sn": 3.21, "Zn": 3.61}, "method": "One cell of this glass, which learned potentials quenched from the melt and DFT then relaxed. One cell's values scatter about the glass's. Springs kept the hot anions from pairing. So fast a quench leaves more disorder than a real glass has, and the composition may really crystallise or unmix. VASP then calculated the cells in r²SCAN+rVV10 at one k-point, without spin. A cell counts as relaxed if no force is over 0.15 eV/Å. A learned potential proposes how the ions follow a strain or a field, and directions in which it slides are pinned. That can leave one cell's modulus a fifth too high. The moduli are Voigt's averages, an upper bound. Neighbours are counted within 1.32 times the cation's usual distance to its three nearest anions, and their means are over the cations. The mean bond length averages each kind of bond's median. The formation energy is from the elements' crystals and molecules, whose runs had their own cutoff and k-meshes, with no correction. The electrons' responses are plain r²SCAN's. The spectrum is of independent electrons on a finer mesh, with the empty bands raised by HSE06's shift. Tauc's line is fitted where α is 30,000 to 200,000 per cm, and no gap is given where it ends well below the cells' lowest transitions. The index is at 633 nm, from ε∞ in a finite field, with that spectrum's dispersion.", "check_against_measurements": {"summary": "Against measurements on dense films and bulk glasses of oxides and oxynitrides, this method's mean error, and its root-mean-square error in a change, were: density 1% low and 5% (45 cases); Young's modulus 18% low and 21% (29 cases); index 1% high and 3% (34 cases); dielectric constant κ 3% low and 37% (76 cases); Tauc gap 13% low and 23% (31 cases, and 1 with no value). Over amorphous materials of all sorts, they were 1% high and 2% for 50 bond lengths, and 1% high and 13% for 53 coordination numbers. No formation energy or thermal conductivity was compared.", "properties": {"density": {"bar": "met", "least_change_taken_as_resolved": "12%"}, "Young's modulus": {"bar": "missed, with an error in a change of 21% (23% among films), against a bar of 11% and 64% for predicting no change", "least_change_taken_as_resolved": "26%"}, "refractive index": {"bar": "missed, with an error in a change of 4.1% among films, against a bar of 3.5% and 19% for predicting no change", "least_change_taken_as_resolved": "7%"}, "dielectric constant κ": {"bar": "missed, with an error in a change of 37% (45% among films), against a bar of 15% and 90% for predicting no change", "least_change_taken_as_resolved": "57%"}, "mean bond length": {"bar": "missed, with an error in a change of 2.7% among films, against a bar of 2% and 22% for predicting no change", "least_change_taken_as_resolved": "4%"}, "mean coordination number": {"bar": "missed, with an error in a change of 13% (15% among films), against a bar of 10% and 69% for predicting no change", "least_change_taken_as_resolved": "17%"}}}, "atoms_in_the_cell": {"Ga": 34, "O": 61, "Sn": 3, "Zn": 4}, "density_g_per_cm3": 5.641, "youngs_modulus_gpa": 121.864, "mean_coordination": 4.878, "mean_bond_length_angstrom": 1.928, "formation_energy_ev_per_atom": -1.952, "bulk_modulus_gpa": 107.775, "shear_modulus_gpa": 46.458, "failures": [], "structure_from_the_learned_potential": {"cubic_cell_side_angstrom": 10.551, "positions_angstrom": {"Ga": [[8.198, 1.183, 3.683], [1.45, 4.452, 7.184], [5.844, 0.637, 5.322], [3.496, 3.123, 9.4], [5.34, 1.213, 1.829], [5.39, 5.904, 0.764], [3.84, 6.489, 3.423], [2.102, 5.229, 1.388], [8.768, 4.479, 7.256], [8.374, 7.271, 7.709], [1.913, 2.329, 1.579], [10.537, 3.472, 10.298], [5.382, 3.717, 3.384], [0.653, 10.516, 4.045], [3.312, 10.266, 9.177], [5.553, 8.564, 7.261], [9.195, 8.589, 2.619], [10.52, 6.486, 5.179], [1.832, 1.493, 6.563], [3.263, 7.179, 9.372], [7.464, 3.292, 1.039], [8.771, 1.577, 8.739], [2.71, 6.969, 6.535], [3.247, 9.259, 5.115], [0.641, 3.279, 4.119], [5.95, 8.675, 2.228], [5.856, 5.017, 8.56], [5.526, 1.455, 8.491], [0.545, 6.39, 9.244], [6.233, 5.879, 5.588], [8.249, 3.848, 4.211], [10.094, 9.005, 10.088], [9.698, 5.423, 2.285], [3.341, 1.46, 3.796]], "O": [[7.62, 0.231, 5.134], [0.107, 4.986, 0.793], [0.176, 4.455, 8.683], [10.143, 5.02, 4.038], [5.028, 9.557, 5.783], [5.422, 1.784, 6.7], [3.233, 8.876, 10.4], [0.357, 0.381, 5.837], [7.744, 1.492, 1.869], [6.853, 7.496, 6.205], [0.438, 9.076, 1.205], [2.328, 3.661, 0.119], [8.756, 2.852, 10.214], [3.045, 0.654, 5.435], [9.1, 7.014, 1.725], [5.323, 3.322, 9.023], [0.889, 8.368, 8.895], [9.761, 6.087, 6.877], [3.981, 1.358, 9.691], [3.8, 7.351, 5.052], [4.609, 5.919, 9.645], [2.122, 6.045, 8.151], [1.764, 8.559, 6.157], [8.531, 9.559, 0.467], [1.036, 3.079, 5.932], [9.883, 0.07, 8.876], [2.143, 9.491, 3.504], [5.518, 5.532, 3.91], [8.186, 4.359, 2.408], [7.584, 5.542, 8.242], [9.871, 7.981, 4.322], [3.939, 7.792, 7.751], [6.758, 2.719, 4.193], [4.048, 5.337, 1.865], [1.989, 0.258, 7.998], [8.802, 2.693, 7.34], [1.947, 6.654, 0.097], [9.476, 2.489, 4.094], [6.876, 4.955, 0.206], [0.428, 1.846, 0.608], [1.611, 5.686, 5.697], [5.631, 3.03, 1.626], [7.799, 4.87, 5.621], [7.396, 8.713, 3.277], [5.095, 0.628, 3.607], [2.81, 3.158, 7.641], [5.124, 10.001, 8.59], [5.088, 5.1, 6.819], [3.915, 3.169, 4.366], [6.324, 7.58, 0.719], [9.364, 7.192, 9.492], [9.618, 10.426, 3.065], [6.937, 8.226, 8.586], [5.708, 10.152, 1.053], [1.998, 6.671, 2.728], [1.658, 3.865, 2.636], [1.403, 1.589, 3.474], [9.166, 8.751, 6.9], [7.121, 0.891, 9.244], [3.425, 1.361, 1.889], [4.233, 8.099, 2.463]], "Sn": [[6.747, 9.575, 10.001], [0.392, 9.564, 7.324], [2.265, 8.415, 1.685]], "Zn": [[4.385, 3.368, 6.269], [8.111, 8.856, 5.204], [9.441, 0.768, 1.158], [8.021, 6.54, 0.173]]}}, "structure_relaxed_by_dft": {"cubic_cell_side_angstrom": 10.528, "positions_angstrom": {"Ga": [[8.169, 1.176, 3.658], [1.448, 4.454, 7.15], [5.849, 0.677, 5.308], [3.497, 3.13, 9.382], [5.338, 1.215, 1.818], [5.361, 5.916, 0.783], [3.815, 6.456, 3.45], [2.089, 5.202, 1.393], [8.801, 4.457, 7.226], [8.379, 7.247, 7.67], [1.887, 2.286, 1.583], [0.01, 3.449, 10.255], [5.32, 3.724, 3.339], [0.627, 10.452, 4.049], [3.303, 10.246, 9.179], [5.566, 8.556, 7.258], [9.188, 8.606, 2.556], [0.043, 6.526, 5.123], [1.826, 1.514, 6.569], [3.239, 7.182, 9.365], [7.423, 3.294, 1.005], [8.76, 1.559, 8.713], [2.747, 6.94, 6.539], [3.265, 9.251, 5.137], [0.612, 3.272, 4.108], [5.926, 8.674, 2.259], [5.873, 5.016, 8.586], [5.517, 1.443, 8.49], [0.541, 6.348, 9.268], [6.21, 5.871, 5.599], [8.18, 3.846, 4.188], [10.094, 8.98, 10.071], [9.668, 5.412, 2.27], [3.318, 1.419, 3.786]], "O": [[7.624, 0.241, 5.137], [0.083, 4.993, 0.747], [0.15, 4.439, 8.633], [10.115, 5.033, 4.028], [5.047, 9.563, 5.791], [5.438, 1.811, 6.7], [3.222, 8.868, 10.416], [0.362, 0.377, 5.838], [7.668, 1.489, 1.842], [6.863, 7.489, 6.191], [0.433, 9.033, 1.229], [2.281, 3.648, 0.103], [8.737, 2.842, 10.184], [3.051, 0.658, 5.456], [9.063, 7.0, 1.714], [5.331, 3.312, 9.019], [0.928, 8.336, 8.885], [9.776, 6.083, 6.809], [3.968, 1.364, 9.693], [3.842, 7.35, 5.064], [4.578, 5.911, 9.641], [2.121, 6.019, 8.15], [1.761, 8.514, 6.141], [8.522, 9.529, 0.494], [0.99, 3.08, 5.923], [9.869, 0.043, 8.872], [2.174, 9.49, 3.502], [5.506, 5.522, 3.912], [8.133, 4.365, 2.383], [7.607, 5.52, 8.215], [9.939, 8.051, 4.271], [3.931, 7.813, 7.753], [6.691, 2.698, 4.166], [4.029, 5.284, 1.885], [1.977, 0.264, 8.002], [8.82, 2.657, 7.298], [1.946, 6.643, 0.132], [9.426, 2.501, 4.055], [6.836, 4.96, 0.166], [0.418, 1.806, 0.581], [1.671, 5.666, 5.653], [5.586, 3.04, 1.584], [7.762, 4.837, 5.629], [7.399, 8.7, 3.276], [5.083, 0.584, 3.59], [2.797, 3.137, 7.616], [5.118, 9.978, 8.593], [5.053, 5.12, 6.843], [3.873, 3.152, 4.349], [6.316, 7.578, 0.732], [9.354, 7.186, 9.463], [9.587, 10.446, 3.023], [6.94, 8.194, 8.579], [5.678, 10.119, 1.05], [1.978, 6.647, 2.758], [1.619, 3.844, 2.615], [1.38, 1.566, 3.47], [9.164, 8.735, 6.869], [7.121, 0.866, 9.241], [3.413, 1.334, 1.872], [4.219, 8.039, 2.452]], "Sn": [[6.736, 9.529, 10.004], [0.408, 9.533, 7.316], [2.264, 8.391, 1.709]], "Zn": [[4.386, 3.381, 6.244], [8.108, 8.847, 5.178], [9.378, 0.793, 1.125], [8.003, 6.529, 0.159]]}}, "run_times": ["melt and quench on the learned potential PET-MAD-S 1.6 (with VASP's single points, to correct its pressure), 6 runs (102 to 103 atoms): 3,135 to 5,576 s each on 16 vCPUs (AMD EPYC, Intel Xeon).", "r²SCAN+rVV10 relaxation in VASP, 6 runs (102 to 103 atoms): 894 to 4,007 s each on 16 vCPUs (AMD EPYC, Intel Xeon).", "r²SCAN response to a field in VASP, 4 runs (102 to 103 atoms): 2,298 to 3,729 s each on 16 vCPUs (AMD EPYC).", "r²SCAN+rVV10 force constants in VASP, 4 runs (102 to 103 atoms): 1,231 to 4,932 s each on 16 vCPUs (AMD EPYC, Intel Xeon).", "r²SCAN+rVV10 elastic constants in VASP, 6 runs (102 to 103 atoms): 2,611 to 3,530 s each on 16 vCPUs (AMD EPYC, Intel Xeon).", "HSE06 levels in VASP, 4 runs (102 to 103 atoms): 391 to 473 s each on 16 vCPUs (AMD EPYC).", "r²SCAN optical spectrum in VASP, 4 runs (102 to 103 atoms): 1,314 to 2,443 s each on 16 vCPUs (AMD EPYC, Intel Xeon).", "r²SCAN response to a field in VASP (again, by damped steps, as the Born charges had missed their sum rule) (102 atoms): 3,240 s on 16 vCPUs (Intel Xeon)."]}